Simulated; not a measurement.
{"material": "amorphous SiO₂/largely crystalline HfO₂ with an oxide layer of Ce, at 3.6×10¹⁴ cations/cm²", "family": "thinner and thicker dipole layers between amorphous silica and largely crystalline hafnia", "design": {"dopant": "Ce", "codopant": null, "share": 50, "cations": 4}, "added_cations_1e14_per_cm2": {"Ce": 3.63}, "method": "Learned potentials made this structure. NEP89 quenched the two films, and PET-MAD relaxed them, and then, with every mass set to 25 u, melted the middle of the stack at 5000 K, held it at 3200 K for 4.5 ps, cooled it to 1400 K in 9 ps and then to 100 K, and relaxed it. r²SCAN at 500 eV (PAW, Γ point, dipole correction) then relaxed it for up to 12 steps, towards 0.12 eV/Å. Atoms tagged 0 stayed where the potentials put them, and those tagged 2 moved as one body. The undoped stacks' and crystalline oxides' values were calculated beforehand in the DFT code, with the same PAW files. A threshold shift is the vacuum step of a blank, which is the same stack with a layer of HfO₂, less this stack's. The blank's layer has as many cations as this one. What HSE06 adds to the blank is taken from a blank with eight. No cell was tested for whether bonds still join the silica to the hafnia.", "check_against_measurements": "At this dose the method failed its check. With La, Al and Y, mean shifts from the blank were 0.165 V off, where predicting no shift gives 0.166, though the three came out in the measured order. From the stack with no layer, which wasn't the check's zero, they were 0.05 V off. The measured values were interpolated or scaled from other doses, and the other elements and quantities are unchecked at this one. No measured shift was compared for Ce.", "limits": "There is no silicon channel, gate metal or fixed charge, and the layer was put at the interface by hand. The potentials have no explicit long-range electrostatics. PET-MAD's energies favour large dipoles more than r²SCAN's do, so it probably exaggerates differences between layers. The slab's free faces can set its gap. The melt's height is fixed by an assumed volume for each oxide, which the added thickness mostly repeats.", "note": "This is one small glass. Its step scatters from glass to glass by 0.6 to 1.2 V, depending on the layer, so only the mean of many is a prediction. A state's shares are as the DFT code divides it among the atoms, and another division would give other shares.", "zero_of_the_shifts": "The blank only adds HfO₂ to HfO₂, which should shift nothing, yet its vacuum step lies 0.21 ± 0.05 V from that of the stack with no layer, for an unknown cause. So the zero of these shifts is unsure by about that much, and those from the blank were mostly more negative than the measured ones.", "threshold_shift_of_all_cells_V": {"mean": -0.343, "standard_error": 0.061, "cells": 125, "mean_from_the_stack_with_no_layer": -0.133}, "r2SCAN": {"vacuum_step_hafnia_less_silica_eV": -1.034, "slab_gap_eV": 1.404, "highest_filled_state_shares": {"O": 0.94, "Si": 0.0, "Hf": 0.03, "Ce": 0.02}, "lowest_empty_state_shares": {"O": 0.02, "Si": 0.0, "Hf": 0.0, "Ce": 0.97}, "threshold_shift_V": 0.521, "largest_force_left_eV_per_angstrom": 0.091, "dopants": {"Ce": {"effective_coordination_number": 3.81, "oxygen_bond_angstrom": 2.161, "share_of_its_oxygens_on_Si": 0.71, "share_of_its_oxygens_on_Hf": 0.29}}, "Si_O_Si_bridges": 41, "oxygens_on_one_Si": 14, "O_O_bonds": 0}, "structure_from_the_learned_potentials": {"cell_angstrom": [10.5, 10.5, 28.0], "elements": "O O O Si O O Si O O Si Si Si O O Si Si O Si O Si O Si Si Si O O Si O Si O O O Si Si O O Si O O Si O O Si O O O O O O O O O O Si O Si Si O O Si O O O O O O O O Si O O O O Hf Hf O O O O O O O O Hf Hf O O Hf O O O Hf O O O O Hf Hf O O O O Hf O Hf O O O Hf O Hf Hf O O O O O Hf Hf Hf O O O Hf Hf O O Hf O Hf O O O Hf O Hf O O O O Hf O Hf O Ce O Ce O Ce O O O O Ce O O", "tags": "011011110011110001000010000011011101011110111101000011001110011110001010212112212221211212111111112222111222212212111221122122111222221121122211111111111111", "positions_angstrom": [[9.99, 1.163, 5.328], [6.715, 1.664, 10.632], [10.275, 9.082, 11.891], [6.334, 0.602, 7.117], [10.152, 8.5, 9.322], [4.343, 8.903, 13.107], [0.36, 4.548, 10.773], [8.782, 0.457, 14.107], [8.33, 4.993, 7.82], [7.31, 4.896, 9.084], [0.33, 1.886, 9.295], [5.336, 7.095, 9.65], [5.572, 9.994, 10.85], [10.314, 3.125, 10.229], [10.016, 8.405, 7.708], [2.273, 7.023, 6.938], [2.165, 5.665, 6.04], [9.243, 7.38, 15.88], [5.89, 4.426, 8.404], [10.462, 2.546, 6.117], [2.137, 4.033, 8.109], [7.879, 7.685, 5.894], [4.784, 1.942, 14.4], [8.198, 4.75, 6.203], [9.816, 9.944, 7.207], [5.176, 10.099, 6.565], [4.969, 8.501, 6.787], [7.59, 0.715, 6.099], [5.529, 2.168, 11.656], [7.602, 4.4, 10.543], [8.616, 7.689, 7.332], [1.686, 1.678, 12.439], [7.965, 9.607, 14.511], [9.73, 9.614, 10.462], [2.608, 6.528, 8.463], [6.895, 6.608, 9.296], [9.007, 10.452, 5.882], [0.037, 7.296, 16.89], [2.065, 4.611, 10.682], [6.864, 0.108, 10.124], [2.985, 10.175, 11.24], [3.49, 7.952, 6.343], [6.305, 5.032, 11.465], [8.099, 9.693, 10.607], [10.07, 0.582, 9.863], [3.704, 0.736, 14.689], [8.546, 9.016, 5.131], [0.294, 5.571, 9.453], [6.987, 0.029, 8.482], [0.841, 7.789, 6.987], [8.214, 6.169, 5.36], [1.482, 3.083, 5.756], [5.104, 5.638, 10.532], [4.3, 9.252, 11.515], [6.249, 7.796, 6.049], [5.566, 3.624, 7.005], [1.896, 5.246, 9.164], [9.23, 6.438, 14.613], [1.881, 1.592, 9.696], [2.477, 4.132, 6.524], [10.492, 2.224, 7.699], [5.55, 1.382, 13.063], [4.358, 7.856, 10.718], [4.04, 2.066, 11.023], [1.604, 5.353, 15.232], [5.664, 2.043, 7.318], [4.088, 3.887, 6.377], [4.992, 8.235, 8.376], [2.615, 1.274, 11.133], [6.736, 4.058, 5.956], [6.587, 9.41, 15.352], [9.41, 3.754, 5.773], [3.641, 0.401, 20.856], [9.11, 0.431, 18.687], [2.228, 5.657, 21.34], [0.065, 3.93, 17.194], [2.607, 7.543, 17.155], [8.849, 2.159, 22.82], [8.851, 9.155, 22.821], [2.526, 5.647, 19.078], [1.113, 0.408, 21.055], [6.364, 3.909, 21.056], [0.791, 9.158, 22.867], [6.453, 5.66, 17.674], [10.145, 0.407, 22.447], [5.041, 5.713, 19.102], [7.843, 8.591, 13.252], [2.229, 9.157, 21.341], [5.298, 4.099, 17.235], [8.85, 5.659, 22.823], [10.443, 0.424, 17.071], [9.202, 3.902, 18.739], [7.797, 2.228, 19.204], [4.872, 10.314, 16.994], [7.771, 5.729, 19.231], [5.901, 2.074, 15.533], [3.91, 7.443, 18.738], [6.542, 2.356, 17.365], [8.892, 7.402, 20.863], [3.599, 9.155, 22.814], [8.893, 0.403, 20.864], [0.79, 2.158, 22.868], [1.267, 9.226, 17.372], [2.483, 9.146, 19.172], [1.358, 5.533, 17.313], [6.365, 0.41, 21.055], [3.64, 3.905, 20.857], [1.112, 3.907, 21.052], [4.892, 7.407, 22.442], [10.346, 5.705, 18.907], [7.481, 9.159, 21.348], [2.227, 2.159, 21.34], [7.784, 9.048, 19.139], [6.038, 2.158, 22.869], [5.076, 9.129, 19.093], [7.57, 0.488, 17.377], [10.289, 2.13, 18.931], [4.892, 0.407, 22.441], [10.145, 3.907, 22.446], [1.19, 2.15, 17.411], [2.512, 2.162, 19.195], [1.114, 7.407, 21.054], [6.366, 7.409, 21.057], [3.881, 3.88, 18.721], [4.892, 3.907, 22.441], [6.039, 5.657, 22.869], [5.414, 7.39, 17.152], [6.471, 9.198, 17.501], [2.572, 3.807, 17.209], [7.479, 2.159, 21.347], [3.598, 2.156, 22.811], [3.599, 5.659, 22.812], [0.792, 5.656, 22.867], [10.145, 7.407, 22.446], [1.034, 2.174, 15.215], [9.237, 7.367, 18.834], [3.642, 7.403, 20.856], [5.031, 2.052, 18.697], [10.294, 9.099, 18.825], [8.89, 3.906, 20.864], [7.48, 5.658, 21.349], [6.039, 9.16, 22.868], [3.847, 0.349, 18.739], [8.043, 7.179, 17.037], [8.957, 7.026, 12.527], [7.795, 4.007, 17.271], [0.455, 0.316, 14.135], [1.588, 9.393, 15.228], [4.037, 9.292, 15.146], [9.165, 8.947, 15.486], [3.841, 3.254, 14.175], [10.386, 5.062, 12.204], [7.056, 6.077, 12.416], [1.834, 3.824, 13.975], [2.431, 0.42, 17.304], [5.762, 3.696, 12.134]]}, "structure_after_r2SCAN": {"cell_angstrom": [10.5, 10.5, 28.0], "elements": "O O O Si O O Si O O Si Si Si O O Si Si O Si O Si O Si Si Si O O Si O Si O O O Si Si O O Si O O Si O O Si O O O O O O O O O O Si O Si Si O O Si O O O O O O O O Si O O O O Hf Hf O O O O O O O O Hf Hf O O Hf O O O Hf O O O O Hf Hf O O O O Hf O Hf O O O Hf O Hf Hf O O O O O Hf Hf Hf O O O Hf Hf O O Hf O Hf O O O Hf O Hf O O O O Hf O Hf O Ce O Ce O Ce O O O O Ce O O", "tags": "011011110011110001000010000011011101011110111101000011001110011110001010212112212221211212111111112222111222212212111221122122111222221121122211111111111111", "positions_angstrom": [[9.99, 1.163, 5.328], [6.727, 1.633, 10.576], [10.322, 9.285, 11.894], [6.334, 0.602, 7.117], [10.165, 8.515, 9.334], [4.329, 8.88, 12.984], [0.256, 4.596, 10.661], [8.699, 0.496, 13.852], [8.33, 4.993, 7.82], [7.31, 4.896, 9.084], [0.299, 1.899, 9.267], [5.303, 7.08, 9.618], [5.558, 9.94, 10.76], [10.271, 3.132, 10.201], [10.016, 8.405, 7.708], [2.273, 7.023, 6.938], [2.165, 5.665, 6.04], [9.238, 7.411, 15.605], [5.89, 4.426, 8.404], [10.462, 2.546, 6.117], [2.137, 4.033, 8.109], [7.879, 7.685, 5.894], [4.725, 1.824, 14.246], [8.198, 4.75, 6.203], [9.816, 9.944, 7.207], [5.176, 10.099, 6.565], [4.969, 8.501, 6.787], [7.59, 0.715, 6.099], [5.496, 2.116, 11.54], [7.568, 4.439, 10.566], [8.616, 7.689, 7.332], [1.68, 1.671, 12.289], [7.915, 9.63, 14.24], [9.732, 9.665, 10.438], [2.608, 6.528, 8.463], [6.885, 6.612, 9.327], [9.007, 10.452, 5.882], [0.037, 7.317, 16.594], [1.959, 4.662, 10.677], [6.869, 0.072, 10.099], [2.954, 10.149, 11.109], [3.49, 7.952, 6.343], [6.18, 5.003, 11.422], [8.103, 9.652, 10.575], [9.991, 0.628, 9.816], [3.624, 0.658, 14.512], [8.546, 9.016, 5.131], [0.253, 5.563, 9.311], [6.987, 0.029, 8.482], [0.841, 7.789, 6.987], [8.214, 6.169, 5.36], [1.482, 3.083, 5.756], [5.016, 5.599, 10.44], [4.265, 9.231, 11.41], [6.249, 7.796, 6.049], [5.566, 3.624, 7.005], [1.873, 5.254, 9.134], [9.132, 6.412, 14.384], [1.849, 1.571, 9.596], [2.477, 4.132, 6.524], [10.492, 2.224, 7.699], [5.49, 1.275, 12.907], [4.286, 7.815, 10.658], [4.029, 2.028, 10.857], [1.613, 5.374, 14.957], [5.664, 2.043, 7.318], [4.088, 3.887, 6.377], [4.992, 8.235, 8.376], [2.607, 1.248, 11.006], [6.736, 4.058, 5.956], [6.601, 9.388, 15.139], [9.41, 3.754, 5.773], [3.702, 0.4, 20.57], [9.131, 0.429, 18.417], [2.289, 5.657, 21.055], [0.087, 3.926, 16.901], [2.64, 7.566, 16.869], [8.91, 2.158, 22.535], [8.912, 9.154, 22.536], [2.576, 5.643, 18.77], [1.174, 0.407, 20.77], [6.425, 3.908, 20.77], [0.852, 9.158, 22.582], [6.468, 5.658, 17.395], [10.206, 0.406, 22.162], [5.088, 5.699, 18.83], [7.725, 8.623, 12.979], [2.29, 9.157, 21.056], [5.325, 4.092, 16.958], [8.911, 5.658, 22.538], [10.438, 0.391, 16.8], [9.237, 3.913, 18.448], [7.841, 2.239, 18.916], [4.842, 10.227, 16.735], [7.818, 5.738, 18.931], [5.866, 1.971, 15.345], [3.951, 7.438, 18.463], [6.584, 2.362, 17.117], [8.953, 7.401, 20.578], [3.66, 9.154, 22.528], [8.954, 0.402, 20.579], [0.852, 2.158, 22.583], [1.275, 9.224, 17.139], [2.527, 9.134, 18.893], [1.378, 5.523, 17.029], [6.426, 0.409, 20.77], [3.701, 3.904, 20.572], [1.173, 3.907, 20.767], [4.954, 7.407, 22.157], [10.391, 5.715, 18.607], [7.542, 9.158, 21.063], [2.288, 2.158, 21.055], [7.83, 9.047, 18.868], [6.1, 2.157, 22.584], [5.127, 9.123, 18.843], [7.576, 0.475, 17.126], [10.321, 2.129, 18.645], [4.953, 0.406, 22.156], [10.206, 3.906, 22.161], [1.206, 2.131, 17.139], [2.554, 2.168, 18.903], [1.175, 7.406, 20.769], [6.427, 7.408, 20.772], [3.906, 3.868, 18.429], [4.954, 3.906, 22.156], [6.1, 5.656, 22.584], [5.42, 7.382, 16.888], [6.505, 9.179, 17.254], [2.588, 3.792, 16.905], [7.54, 2.158, 21.062], [3.659, 2.155, 22.526], [3.66, 5.658, 22.527], [0.853, 5.656, 22.582], [10.206, 7.406, 22.161], [1.004, 2.112, 14.964], [9.266, 7.371, 18.56], [3.703, 7.402, 20.571], [5.064, 2.036, 18.413], [10.331, 9.092, 18.583], [8.951, 3.905, 20.579], [7.541, 5.658, 21.064], [6.1, 9.159, 22.583], [3.873, 0.344, 18.467], [8.043, 7.274, 16.762], [8.739, 6.973, 12.326], [7.829, 4.018, 16.983], [0.383, 0.23, 13.874], [1.548, 9.347, 14.989], [3.945, 9.19, 15.01], [9.208, 8.948, 15.085], [3.853, 3.184, 14.012], [10.164, 5.175, 12.01], [6.808, 6.068, 12.431], [1.86, 3.747, 13.813], [2.434, 0.408, 17.043], [5.68, 3.636, 12.043]]}, "run_times": ["melt and quench of 2 cells with the learned potential PET-MAD, 64 runs (156 atoms): 2,606 to 5,207 s each on 4 vCPUs (AMD EPYC, Intel Xeon).", "r²SCAN relaxation, 128 runs (156 atoms): 310 to 4,120 s each on 16 vCPUs (AMD EPYC, Intel Xeon).", "HSE06 single point, 4 runs (156 atoms): 414 to 1,351 s each on 16 vCPUs (AMD EPYC)."]}